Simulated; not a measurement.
{"formula": "CaNpBr6", "space_group": "C2/m", "property": "effective masses", "method": {"name": "r²SCAN+rVV10 without spin–orbit coupling or phonons, as the bare bands' conductivity masses, averaged over each edge's carriers at 300 K", "program": "The DFT code and BoltzTraP2 26.3.1"}, "notes": ["A carrier's mass is the harmonic mean over directions.", "The distance to the next band is the least at one k-point, among the states within 0.1 eV of the edge.", "The masses are averaged over magnetic domains.", "The moments are held in their order, which a real crystal may have lost at 300 K. Another order, even of nearly the same energy, can halve or double a heavy mass.", "Values are capped at 50 mₑ. A heavier mass is only rough, and the interpolation's noise can make it far too light.", "In reality an actinide's 5f bands are much changed by spin–orbit coupling and by correlation, which are left out, so the figures for any edge that is made of them are only a rough guide.", "The remaining notes are on the crystal's structure and ground state.", "A partly filled 5f shell has several states in r²SCAN, and a calculation can end in one that is up to 0.1 eV per atom above the lowest, with another gap and another ranking of the magnetic orders.", "The ground state's moments on neptunium are the spins alone, without the orbital moments that spin–orbit coupling brings. The real moments on neptunium, and their order, may be quite different, or they may vanish.", "r²SCAN puts the filled 5f levels of neptunium too high and the empty ones too low, so the real gap may be much wider than r²SCAN's, as it was by 1.5 to 2 eV in our tests of three dioxides.", "r²SCAN+rVV10 can choose the wrong magnetic order, or give one to a crystal that really has none."], "caution": "Some of these results are doubtful; see the notes after them.", "structure": {"cell": {"a": 7.005, "b": 11.664, "c": 6.975, "beta": 107.25}, "sites": [["Ca", "2a", 0, 0, 0], ["Np", "2d", 0, 0.5, 0.5], ["Br", "4i", 0.2497, 0, 0.7376], ["Br", "8j", 0.2364, 0.3353, 0.7455]], "relaxed_in": "r²SCAN+rVV10", "starting_structure": "a calculated one from the Alexandria database"}, "values": {"electron_mass_mₑ": 9.1, "electron_masses_by_direction_mₑ": {"along [101]": 3.8, "along [10−1]": 17, "along b": "over 50"}, "electron_mass_within_layers_mₑ": 6.2, "electron_density_of_states_mass_mₑ": 11, "effective_density_of_conduction_states_at_300_K_per_cm3": 9.3e+20, "distance_to_the_next_conduction_band_of_its_spin_eV": 0.0, "hole_mass_mₑ": 21, "hole_masses_by_direction_mₑ": {"along b": 15, "at 9° from [101]": 17, "at 8° from [10−1]": "over 50"}, "hole_mass_within_layers_mₑ": 25, "hole_density_of_states_mass_mₑ": 12, "effective_density_of_valence_states_at_300_K_per_cm3": 1e+21, "distance_to_the_next_valence_band_of_its_spin_eV": 0.0}, "ground_state": {"method": "r²SCAN+rVV10", "program": "dft", "energy_above_hull_meV_per_atom": 1, "magnetic_order": "antiferromagnetic"}, "notes_on_the_results": {"notes": ["Electrons: 3.80 mₑ along [101], 17.1 along [10−1] and 100 along b, with a harmonic mean of 9.06. Within the layers the mass runs from 3.80 mₑ along [101] to 17.1 along [10−1], with a harmonic mean of 6.22. Their density-of-states mass, with all bands and valleys, is 11.2 mₑ. At the edge's own wavevector, the next band of its spin lies 0.12 eV higher. Among the states within 0.1 eV of the edge, that vertical distance falls to zero.", "Holes: 15.3 mₑ along b, 16.9 at 9° from [101] and 52 at 8° from [10−1], with a harmonic mean of 20.9. Within the layers the mass runs from 16.9 mₑ at 9° from [101] to 52 at 8° from [10−1], with a harmonic mean of 25.4, or 25.2 with the heavier counted as 50. Their density-of-states mass, with all bands and valleys, is 11.9 mₑ. At the edge's own wavevector, the next band of its spin lies 0.07 eV lower. Among the states within 0.1 eV of the edge, that vertical distance falls to zero.", "HSE06 puts a band edge in another valley, so the masses may differ from these.", "The gap of these bands, 1.60 eV, is well under HSE06's, 2.94, so their edges may be other states than the real ones, or have other shapes.", "The magnetic cell is twice as large as the crystal's primitive cell. That folds the bands, so the next band can be the same one, brought from another wavevector."], "on_the_method": {"known_error": "We have no test on magnets or on bands as narrow as its electrons' and holes', whose masses depend strongly on the functional, and whose real carriers often hop as small polarons."}}, "run_times": {"this_property": ["r²SCAN+rVV10 single point with band energies, 5 runs (16 atoms, 90 k-points, spin-polarised): from 5.7 min (bands at 28 k-points) to 7.8 min (bands at 291 k-points) on 16 vCPUs (Intel Xeon), summing to 34 min.", "BoltzTraP2, band interpolation and Boltzmann transport (16 atoms, 20 bands, 330 irreducible k-points): 8 s on 4 vCPUs (Intel Xeon).", "Together these used 9.0 vCPU-hours."]}}